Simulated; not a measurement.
{"formula": "Ba2Cu(OH)6", "space_group": "P2_1/c", "property": "Raman spectrum", "method": {"name": "harmonic modes at Γ, from force constants by displacements in r²SCAN, and Raman tensors by perturbation theory in PBEsol, with Placzek's formula for a powder's areas at 532 nm and 300 K, off resonance", "program": "The DFT code, with our own scripts for the modes, their symmetries and their areas", "known_error": "In our tests on 11 magnets with a gap, ten of them with a U, half of 62 measured Raman lines were met within 1.2%, and nine in ten within 3.8%."}, "notes": ["Strongest means of largest area. Widths aren't calculated, and a narrow line may stand taller.", "At third order the DFT code takes a magnet only in a GGA without a U, whose gap is usually far too narrow, and the response may then be several times too large. So the lines' areas, the permittivity and any longitudinal frequency are unsettled, and nothing that rests on them counts as a value.", "Only a few kinds of bond are examined in naming a mode's motion, so it may also stretch others.", "Scattering by magnons is left out.", "The remaining notes are on the crystal's structure and ground state.", "r²SCAN can choose the wrong magnetic order, or give one to a crystal that really has none."], "caution": "Some of these results are doubtful; see the notes after them.", "structure": {"cell": {"a": 6.011, "b": 6.504, "c": 10.038, "beta": 124.08}, "sites": [["Ba", "4e", 0.2858, 0.0693, 0.7485], ["Cu", "2a", 0, 0, 0], ["O", "4e", 0.1389, 0.0266, 0.2279], ["O", "4e", 0.1905, 0.7383, 0.0388], ["O", "4e", 0.451, 0.2492, 0.0602], ["H", "4e", 0.2703, 0.5811, 0.7921], ["H", "4e", 0.2789, 0.7372, 0.9814], ["H", "4e", 0.3455, 0.1488, 0.4782]], "relaxed_in": "r²SCAN", "starting_structure": "a measured one from the Crystallography Open Database"}, "values": {"lines_allowed_by_symmetry": 42, "strongest_line_cm-1": null, "strongest_line_percent_of_area": null, "strongest_line_efficiency_1e-9_per_cm_per_sr": null, "total_efficiency_1e-9_per_cm_per_sr": null, "lines": [{"frequency_cm-1": 73, "symmetry": "Bg", "area_percent_of_strongest": null, "kinetic_energy_and_motion": "Ba 94%"}, {"frequency_cm-1": 74, "symmetry": "Ag", "area_percent_of_strongest": null, "kinetic_energy_and_motion": "Ba 92%"}, {"frequency_cm-1": 87, "symmetry": "Ag", "area_percent_of_strongest": null, "kinetic_energy_and_motion": "Ba 95%"}, {"frequency_cm-1": 95, "symmetry": "Ag", "area_percent_of_strongest": null, "kinetic_energy_and_motion": "Ba 95%"}, {"frequency_cm-1": 106, "symmetry": "Bg", "area_percent_of_strongest": null, "kinetic_energy_and_motion": "Ba 96%"}, {"frequency_cm-1": 119, "symmetry": "Bg", "area_percent_of_strongest": null, "kinetic_energy_and_motion": "Ba 91%"}, {"frequency_cm-1": 146, "symmetry": "Ag", "area_percent_of_strongest": null, "kinetic_energy_and_motion": "O 91%; shifts OH groups"}, {"frequency_cm-1": 157, "symmetry": "Bg", "area_percent_of_strongest": null, "kinetic_energy_and_motion": "O 95%; shifts OH groups"}, {"frequency_cm-1": 170, "symmetry": "Ag", "area_percent_of_strongest": null, "kinetic_energy_and_motion": "O 97%; shifts OH groups"}, {"frequency_cm-1": 184, "symmetry": "Bg", "area_percent_of_strongest": null, "kinetic_energy_and_motion": "O 97%; shifts OH groups"}, {"frequency_cm-1": 201, "symmetry": "Bg", "area_percent_of_strongest": null, "kinetic_energy_and_motion": "O 96%; shifts OH groups"}, {"frequency_cm-1": 215, "symmetry": "Ag", "area_percent_of_strongest": null, "kinetic_energy_and_motion": "O 96%; shifts OH groups"}, {"frequency_cm-1": 217, "symmetry": "Ag", "area_percent_of_strongest": null, "kinetic_energy_and_motion": "O 93%; shifts OH groups"}, {"frequency_cm-1": 220, "symmetry": "Bg", "area_percent_of_strongest": null, "kinetic_energy_and_motion": "O 94%; shifts OH groups"}, {"frequency_cm-1": 256, "symmetry": "Ag", "area_percent_of_strongest": null, "kinetic_energy_and_motion": "O 93%; shifts OH groups"}, {"frequency_cm-1": 268, "symmetry": "Bg", "area_percent_of_strongest": null, "kinetic_energy_and_motion": "O 88%; shifts OH groups"}, {"frequency_cm-1": 270, "symmetry": "Ag", "area_percent_of_strongest": null, "kinetic_energy_and_motion": "O 91%; shifts OH groups"}, {"frequency_cm-1": 299, "symmetry": "Bg", "area_percent_of_strongest": null, "kinetic_energy_and_motion": "O 95%; shifts OH groups"}, {"frequency_cm-1": 315, "symmetry": "Ag", "area_percent_of_strongest": null, "kinetic_energy_and_motion": "O 95%; shifts OH groups"}, {"frequency_cm-1": 316, "symmetry": "Bg", "area_percent_of_strongest": null, "kinetic_energy_and_motion": "O 89%; shifts OH groups"}, {"frequency_cm-1": 328, "symmetry": "Ag", "area_percent_of_strongest": null, "kinetic_energy_and_motion": "O 93%; shifts OH groups"}, {"frequency_cm-1": 371, "symmetry": "Bg", "area_percent_of_strongest": null, "kinetic_energy_and_motion": "O 94%; shifts OH groups"}, {"frequency_cm-1": 453, "symmetry": "Bg", "area_percent_of_strongest": null, "kinetic_energy_and_motion": "O 94%; shifts OH groups"}, {"frequency_cm-1": 457, "symmetry": "Ag", "area_percent_of_strongest": null, "kinetic_energy_and_motion": "O 93%; shifts OH groups"}, {"frequency_cm-1": 585, "symmetry": "Ag", "area_percent_of_strongest": null, "kinetic_energy_and_motion": "H 91%; turns OH groups"}, {"frequency_cm-1": 597, "symmetry": "Bg", "area_percent_of_strongest": null, "kinetic_energy_and_motion": "H 91%; turns OH groups"}, {"frequency_cm-1": 729, "symmetry": "Bg", "area_percent_of_strongest": null, "kinetic_energy_and_motion": "H 98%; turns OH groups"}, {"frequency_cm-1": 729, "symmetry": "Ag", "area_percent_of_strongest": null, "kinetic_energy_and_motion": "H 98%; turns OH groups"}, {"frequency_cm-1": 855, "symmetry": "Ag", "area_percent_of_strongest": null, "kinetic_energy_and_motion": "H 97%; turns OH groups"}, {"frequency_cm-1": 869, "symmetry": "Bg", "area_percent_of_strongest": null, "kinetic_energy_and_motion": "H 97%; turns OH groups"}, {"frequency_cm-1": 911, "symmetry": "Bg", "area_percent_of_strongest": null, "kinetic_energy_and_motion": "H 96%; turns OH groups"}, {"frequency_cm-1": 937, "symmetry": "Ag", "area_percent_of_strongest": null, "kinetic_energy_and_motion": "H 96%; turns OH groups"}, {"frequency_cm-1": 979, "symmetry": "Ag", "area_percent_of_strongest": null, "kinetic_energy_and_motion": "H 96%; turns OH groups"}, {"frequency_cm-1": 992, "symmetry": "Bg", "area_percent_of_strongest": null, "kinetic_energy_and_motion": "H 96%; turns OH groups"}, {"frequency_cm-1": 1055, "symmetry": "Ag", "area_percent_of_strongest": null, "kinetic_energy_and_motion": "H 97%; turns OH groups"}, {"frequency_cm-1": 1068, "symmetry": "Bg", "area_percent_of_strongest": null, "kinetic_energy_and_motion": "H 95%; turns OH groups"}, {"frequency_cm-1": 3406, "symmetry": "Ag", "area_percent_of_strongest": null, "kinetic_energy_and_motion": "H 94%; stretches O–H"}, {"frequency_cm-1": 3418, "symmetry": "Bg", "area_percent_of_strongest": null, "kinetic_energy_and_motion": "H 94%; stretches O–H"}, {"frequency_cm-1": 3462, "symmetry": "Ag", "area_percent_of_strongest": null, "kinetic_energy_and_motion": "H 94%; stretches O–H"}, {"frequency_cm-1": 3465, "symmetry": "Bg", "area_percent_of_strongest": null, "kinetic_energy_and_motion": "H 94%; stretches O–H"}, {"frequency_cm-1": 3707, "symmetry": "Ag", "area_percent_of_strongest": null, "kinetic_energy_and_motion": "H 94%; stretches O–H"}, {"frequency_cm-1": 3708, "symmetry": "Bg", "area_percent_of_strongest": null, "kinetic_energy_and_motion": "H 94%; stretches O–H"}], "optical_modes_by_where_symmetry_allows_them": {"Raman": "21Ag + 21Bg", "infrared": "23Au + 22Bu"}, "mean_electronic_permittivity_in_PBEsol": null}, "ground_state": {"method": "r²SCAN", "program": "dft", "energy_above_hull_meV_per_atom": 0, "magnetic_order": "antiferromagnetic", "kind_of_order_is_decided_in_this_method": false}, "notes_on_the_results": {"notes": ["By the unsettled areas, the line of largest area, at 3462 cm⁻¹ and of symmetry Ag, has an efficiency of 170 × 10⁻⁹ per cm and steradian, and 16% of the area of all the lines. Together, they have 1051 × 10⁻⁹ per cm and steradian.", "The line at 457 cm⁻¹ is 78% as strong as the strongest, so the calculation's error could make them change places.", "In the vibration at 3462 cm⁻¹, with the largest move of an atom taken as 0.1 Å, the first-order changes of length include +0.01 to +0.11 Å for O–H (0.97 to 0.98 Å long).", "For the three strongest lines by the unsettled areas, the sites with at least 15% of the kinetic energy are: H2 (77%) and H1 (17%) in the Ag line at 3462 cm⁻¹; O2 (48%) and O1 (43%) in the Ag line at 457 cm⁻¹; H3 (94%) in the Ag line at 3707 cm⁻¹. An element's sites are numbered in the structure's order.", "With a least direct gap of only 1.05 eV in PBEsol, the Raman strengths are rough, and in our test a gap of 1.2 eV gave ZnO the wrong strongest line. They grow fast as a gap narrows, so any error in the gap shows in them, and a laser of 2.33 eV that is near the real gap, or above it, gives other strengths, by resonance.", "A separate calculation of its harmonic spectrum, by frozen waves, found no imaginary mode at its own wavevectors.", "The remaining notes are on the crystal's structure and ground state.", "The magnetic order is undecided, since the lowest states are too close to rank with confidence.", "The gap depends on the order: in r²SCAN and on the same k-points, another state, with a net moment of 1.0 μB per formula unit, has a gap that is 0.12 eV narrower.", "Without a U, the gap in r²SCAN of a compound with moments on an open d shell can be several times too narrow."]}, "run_times": {"this_property": ["r²SCAN finite-difference Γ-point phonons with their ground state (30 atoms, 48 k-points, spin-polarised): 11 min on 16 vCPUs (AMD EPYC).", "PBEsol single point, 2 runs (30 atoms, spin-polarised): 22 s (36 k-points) and 47 s (120 k-points) on 16 vCPUs (Intel Xeon).", "PBEsol DFPT Raman tensors and χ⁽²⁾ with their ground state (30 atoms, 48 k-points, 4×4×4 k-mesh for the field's response in a reduced basis, spin-polarised): 39 min on 16 vCPUs (Intel Xeon).", "PBEsol single point with band energies, 2 runs (30 atoms, 120 k-points, spin-polarised): 36 s (bands at 75 k-points) and 1.8 min (bands at 111 k-points) on 16 vCPUs (Intel Xeon).", "Together these used 14 vCPU-hours."]}}